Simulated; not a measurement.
{"formula": "YRhIrGe2", "space_group": "I-4m2", "property": "Mössbauer parameters", "of": {"nucleus": "193Ir"}, "method": {"name": "r²SCAN", "program": "dft", "known_error": "These runs use's own PAW data, which differ from the ground state's."}, "notes": ["Spin–orbit coupling is left out, which can move the gradients at and beside Ir. In our tests it moved some heavy elements' by next to nothing, and Bi's in Bi₂Se₃ by over half."], "structure": {"cell": {"a": 4.12, "c": 10.286}, "sites": [["Y", "2a", 0, 0, 0], ["Rh", "2c", 0, 0.5, 0.25], ["Ir", "2d", 0, 0.5, 0.75], ["Ge", "4e", 0, 0, 0.3783]], "relaxed_in": "r²SCAN", "starting_structure": "a calculated one from the Alexandria database"}, "values": {"sites": {"Ir": {"isomer_shift_mm_per_s": -0.53, "quadrupole_splitting_mm_per_s": -0.53, "Vzz_1e21_V_per_m2": -3.43, "asymmetry": 0, "Vzz_axis": "along c"}}}, "ground_state": {"method": "r²SCAN", "program": "dft", "energy_above_hull_meV_per_atom": 3, "magnetic_order": "none"}, "notes_on_the_results": {"notes": ["The parameters are for atoms at rest. Velocities are for the γ ray of 73 keV. The splitting has the sign of eQVzz, for the ground level's tabulated quadrupole moment Q of +751 mb (Stone, IAEA, INDC(NDS)-0833, 2021).", "By Löwdin's projections in the DFT code, Ir's d orbitals hold 8.10 electrons, and dxy + dx²−y² − (dxz + dyz)/2 − dz² is −0.11, with z along the axis of Vzz. These counts move charge from anions to cations, so they compare only between sites with like neighbours, and to about 0.03 electron. A positive imbalance makes Vzz more positive, but uneven p orbitals, which aren't counted, often outweigh it.", "The isomer shift is against Ir metal, from the density at the nucleus by a straight line that is fitted to the measured shifts of 7 sites. So few sites make the known error itself unsure, and five of them are complex ions, which we calculated in salts of our own choice."]}, "run_times": {"this_property": ["r²SCAN single point with electric field gradients (5 atoms, 4,608 k-points): 4.7 min on 4 vCPUs (Intel Xeon).", "r²SCAN single point with electric field gradients on a coarser k-mesh as a check (5 atoms, 2,048 k-points): 18 s on 4 vCPUs (Intel Xeon).", "r²SCAN single point (5 atoms, 972 k-points): 18 s on 4 vCPUs (AMD EPYC).", "Together these used 21 vCPU-minutes."]}}